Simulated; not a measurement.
{"formula": "Sr2TiO4", "space_group": "I4/mmm", "property": "the gap in a hybrid made for molecules, with unscreened exchange at long range", "method": {"name": "a long-range corrected hybrid, starting from the crystal as relaxed in r²SCAN", "program": "dft", "settings": {"hybrid": "CAM-B3LYP"}, "run_in": "CAM-B3LYP", "as_run": ["The DFT code calculated the crystal as relaxed in r²SCAN, with no atom moved, in CAM-B3LYP, which has 19% exact exchange at short range and 65% at long range, with parameters fitted to molecules."], "in_general": "CAM-B3LYP (Yanai et al., 2004) and LC-ωPBE (Vydrov and Scuseria, 2006) lack a crystal's screening. Spin–orbit coupling and zero-point motion are left out. Allowing for those, in our tests CAM-B3LYP's gaps were 1 to 3 eV too wide in semiconductors and main-group oxides, and LC-ωPBE's 4 to 5, reaching 5 and 7 with partly filled d shells. CAM-B3LYP was within about 1 eV in alkali halides and alkaline-earth fluorides. The DFT code gives the levels and the moments. Our own scripts find the band edges, taking levels between the k-mesh's points from a like hybrid of shorter range."}, "notes": ["The DFT code calculated the crystal as relaxed in r²SCAN, with no atom moved, in CAM-B3LYP, which has 19% exact exchange at short range and 65% at long range, with parameters fitted to molecules."], "structure": {"cell": {"a": 3.889, "c": 12.586}, "sites": [["Sr", "4e", 0, 0, 0.3547], ["Ti", "2a", 0, 0, 0], ["O", "4c", 0, 0.5, 0], ["O", "4e", 0, 0, 0.1578]], "relaxed_in": "r²SCAN", "starting_structure": "a measured one from the Crystallography Open Database"}, "values": {"band_gap_by_CAM-B3LYP_in_eV": 6.62}, "notes_on_the_results": {"notes": ["Band gap (CAM-B3LYP): 6.62 eV, indirect, from the zone-boundary point k = (0.5, 0.5, 0) to Γ. The least direct gap is 6.74 eV, at Γ. r²SCAN's own gap is 2.43 eV, and its least direct gap is 2.59 eV. Here k is in the reciprocal axes of the conventional cell."]}, "run_times": {"this_calculation": ["CAM-B3LYP single point (7 atoms, 147 k-points): 13 s on 16 vCPUs (Intel Xeon).", "The DFT code, double-range-separated hybrid single point with band energies (7 atoms, 147 k-points, bands at 7 k-points): 38 s on 16 vCPUs (Intel Xeon).", "Together these used 14 vCPU-minutes."]}}